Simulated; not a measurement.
{"formula": "SiP", "space_group": "Cmc2_1", "property": "relaxed structure and ground state", "method": {"name": "HSEsol", "program": "dft", "in_general": "The crystal is relaxed with density functional theory in a plane-wave PAW code, using HSEsol, a hybrid of PBEsol with a quarter of exact exchange at short range, with spin. DFT starts from a learned potential's guess (PET-MAD or PET-OMat) where that lies near the starting structure, and from the starting structure too where the guess goes far. A few collinear magnetic orders are tried wherever a moment survives, and the relaxation keeps the starting symmetry unless such an order lowers it. All this is at 0 K, for perfectly ordered crystals, without zero-point energy, spin–orbit coupling, a Hubbard U or long-range dispersion forces. Here r²SCAN relaxes each crystal first and searches its magnetic orders. HSEsol then relaxes it again on a coarser k-mesh, and its energy is corrected to the usual mesh by the change that r²SCAN shows between the two. In HSE06, where we tested it, that leaves an error of about 2 meV per atom in an insulator, and up to 20 in a metal. Where both functionals give a crystal no moments and a gap of over 0.15 eV, and r²SCAN shows that the coarser mesh displaces its structure, that is corrected in the same way.", "caveats": ["HSEsol keeps HSE06's screening length, which HSE06's authors chose partly by its agreement with 13 solids' measured band gaps, and this crystal may have been among them."]}, "values": {"volume_Å3_per_atom": 20.8, "density_g_per_cm3": 2.36, "formation_energy_eV_per_atom": -0.175, "band_gap_eV": 1.91, "least_direct_gap_eV": 2.06, "magnetic_order": "none"}, "structure": {"cell": {"a": 3.495, "b": 20.369, "c": 14.022}, "sites": [["Si", "4a", 0, 0.0594, 0], ["Si", "4a", 0, 0.1708, 0.0406], ["Si", "4a", 0, 0.2021, 0.6113], ["Si", "4a", 0, 0.2049, 0.4451], ["Si", "4a", 0, 0.4321, 0.9296], ["Si", "4a", 0, 0.435, 0.0959], ["P", "4a", 0, 0.0007, 0.6374], ["P", "4a", 0, 0.1142, 0.3536], ["P", "4a", 0, 0.231, 0.9034], ["P", "4a", 0, 0.3108, 0.6398], ["P", "4a", 0, 0.3443, 0.1873], ["P", "4a", 0, 0.4592, 0.4009]], "relaxed_in": "HSEsol", "starting_structure": "a measured one from the Crystallography Open Database", "before_relaxation": {"space_group": "Cmc2_1", "cell": {"a": 3.526, "b": 20.563, "c": 13.666}, "sites": [["Si", "4a", 0, 0.06, 0], ["Si", "4a", 0, 0.1707, 0.0422], ["Si", "4a", 0, 0.2019, 0.6147], ["Si", "4a", 0, 0.2048, 0.443], ["Si", "4a", 0, 0.4326, 0.9279], ["Si", "4a", 0, 0.4358, 0.0994], ["P", "4a", 0, 0.0003, 0.6423], ["P", "4a", 0, 0.1138, 0.3497], ["P", "4a", 0, 0.231, 0.9001], ["P", "4a", 0, 0.3104, 0.6447], ["P", "4a", 0, 0.3445, 0.1928], ["P", "4a", 0, 0.4588, 0.3975]]}}, "measured": ["Measured at an unlisted temperature: a = 3.526 Å, b = 20.563 Å and c = 13.666 Å (Li et al., CrystEngComm, 2017; COD 7229436). The relaxed volume is 0.7% larger. In the measured cell, the relaxed fractional coordinates put every atom within 0.07 Å of its measured place."], "notes_on_the_results": {"notes": ["Relaxed SiP: space group Cmc2_1, 24 atoms in the primitive cell, 20.80 Å³ per atom, 2.36 g/cm³", "Neighbours: Si1, Si2, Si3, Si4, Si5 and Si6 have 3 P at 2.25 to 2.28 Å and 1 Si at 2.33 to 2.34 Å [SiP₃, with angles of 101, 102, 109 and 115°]. P1, P2, P3, P4, P5 and P6 have 3 Si at 2.25 to 2.28 Å.", "The strongest bonds, judged by their lengths, form layers, and the shortest contact between those is P–P at 3.79 Å.", "Formation energy: −0.175 eV per atom, from Si (space group Fd-3m) and black P (space group Cmce; measured enthalpies usually start from red P or else from white P, which lies higher).", "Magnetism: no moments.", "r²SCAN had relaxed the crystal to 21.84 Å³ per atom.", "Band gap (HSEsol): 1.91 eV, indirect, from a point near k = (0.07, 0.11, 0) to a point near k = (0.36, 0.89, 0). The least direct gap is 2.06 eV, at a point near k = (0, 0.22, 0). On this structure r²SCAN's gap is 1.56 eV, and its least direct gap is 1.71 eV. Here k is in the reciprocal axes of the conventional cell."]}, "run_times": {"this_calculation": ["r²SCAN single point, 2 runs (24 atoms, 20 k-points): 9 s and 2.4 min (spin-polarised) on 4 vCPUs.", "r²SCAN single point (24 atoms, 135 k-points): 8 s on 16 vCPUs (AMD EPYC).", "r²SCAN relaxation, 2 runs (24 atoms): 27 s (20 k-points, 6 steps) and 29 s (135 k-points, 2 steps) on 16 vCPUs (AMD EPYC).", "HSEsol relaxation (24 atoms, 20 k-points, 7 steps): 8.6 min on 16 vCPUs (AMD EPYC).", "r²SCAN single point with band energies, 3 runs (24 atoms, 20 k-points): from 12 s (bands at 38 k-points) to 26 s (bands at 16 k-points) on 16 vCPUs, summing to 56 s.", "r²SCAN single point with band energies (24 atoms, 20 k-points, bands at 14 k-points): 20 s on 4 vCPUs (AMD EPYC).", "HSEsol single point with band energies (24 atoms, 20 k-points, bands at 4 k-points): 1.9 min on 16 vCPUs (AMD EPYC).", "Together these used 3.5 vCPU-hours."]}}